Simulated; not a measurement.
{"formula": "NdBi2O4Br", "space_group": "P4/mmm", "property": "point defect", "of": {"defect": "Bi on Nd's site"}, "method": {"name": "r²SCAN supercell at one k-point, searched from several starting structures in PBEsol, relaxed in VASP, given its energies by single points in our DFT code, corrected for its size, and set against HSE06's band edges", "program": "VASP 6.6.1 for the supercells' structures, with our DFT code for their energies, our DFT code for the band edges and the permittivity, and pydefect 0.10.1 for the correction", "known_error": "This sort of defect wasn't checked systematically, but donors' levels deeper than 0.1 eV were 0.4 eV from measured ones on average, and anion vacancies' 0.6 eV; formation energies were 0.5 eV off for Schottky and Frenkel pairs, nearly all in halides, and a like calculation of neutral oxygen vacancies was 0.8 eV off. All those tests but the oxygen vacancies' had VASP's energies for the supercells, and not our DFT code's. The cells weren't relaxed again in our DFT code, which would usually change the energies only slightly."}, "notes": ["Charges from +2 to 0 were calculated, in a supercell of 64 atoms whose images lie 11.2 Å apart. There, at one mean-value k-point, away from Γ, VASP relaxed nine defect structures with PBEsol, and then, with r²SCAN, the best at each charge that the defect held. A relaxation stops, often at its first step in the second functional, once it is predicted to gain under 4 meV more in the first or 8 meV in the second, and that gain is counted. One that runs out of steps may have up to 50 meV left. The size correction (after Kumagai and Oba) uses a static permittivity of 15 to 35 by axis.", "The competing phases have Nd only as trivalent, so a real phase with another valence could raise the defect's least cost.", "Only the nearest neighbours are listed, so longer bonds may be left out.", "The remaining notes are on the crystal's structure and ground state.", "Nd is calculated as trivalent, with its 4f electrons held in the core, so their moment and levels are left out. Its PAW file is pslibrary's, regenerated with an added f projector that was set by agreement with VASP.", "The gap in r²SCAN is typically 20 to 30% too narrow, by our tests.", "With spin–orbit coupling a gap in r²SCAN is usually too narrow, so it needn't be nearer the real one than the gap without.", "The ground state's values with spin–orbit coupling are our DFT code's without it, plus the changes that VASP finds in r²SCAN, since our DFT code can't add it with our PAW files that hold 4f electrons in the core."], "caution": "Some of these results are doubtful; see the notes after them.", "structure": {"cell": {"a": 3.945, "c": 9.344}, "sites": [["Nd", "1a", 0, 0, 0], ["Bi", "2h", 0.5, 0.5, 0.272], ["O", "4i", 0, 0.5, 0.1571], ["Br", "1b", 0, 0, 0.5]], "relaxed_in": "r²SCAN", "starting_structure": "a measured one from the Crystallography Open Database"}, "values": {"host_band_gap_eV": 2.14, "stable_charges": null, "transition_levels": [{"charges": "+2/+1", "above_valence_band_eV": null, "below_conduction_band_eV": null}, {"charges": "+1/0", "above_valence_band_eV": null, "below_conduction_band_eV": null}], "formation_energy_with_fermi_level_at_valence_band_top_eV": {"+2": null, "+1": -0.6, "0": 0.02}, "formation_energy_with_fermi_level_in_mid_gap_eV": 0.02, "growth_for_these_energies": {"favours_the_defect": "most", "chemical_potentials_from_elements_at_0_K_eV": {"Bi": 0.0, "Nd": -6.5}, "in_equilibrium_with": ["solid Bi₅O₇Br from the Materials Project", "solid Bi₂₄O₃₁Br₁₀ from the Materials Project"]}, "opposite_growth": {"chemical_potentials_from_elements_at_0_K_eV": {"Bi": -2.01, "Nd": -7.4}, "in_equilibrium_with": ["solid Nd₃O₄Br (structure by analogy)"], "adds_to_formation_energy_eV": 1.11}, "unpaired_electrons_outside_4f_shells": {"+2": 0, "+1": 1, "0": 0}}, "ground_state": {"method": "r²SCAN", "program": "our DFT code", "energy_above_hull_meV_per_atom": 0, "magnetic_order_without_4f_moments": "none"}, "notes_on_the_results": {"notes": ["Aligned by the mean electrostatic potential, HSE06's valence-band top lies 0.41 eV below r²SCAN's, and its conduction-band bottom 0.12 eV above r²SCAN's, whose gap is 1.61 eV with the supercell's settings. These values leave out spin–orbit coupling, which narrows the ground state's gap by 0.17 eV. The 4f electrons of Nd are held in the core, so any band edge, level or trapping that they would bring is left out. Unless it is said below, a deep level stays put while those edges move, so its depth changes by that edge's shift.", "The formation energies and levels are from single points in our DFT code with r²SCAN, at the same k-point, on the structures that VASP relaxed: the perfect cell's and the defect's at charges of +2, +1 and 0. The elements' energies are our DFT code's too, as the chemical potentials are. The structures, the spins, the orbitals that decide which states count and the relaxation that follows a capture are VASP's. So are r²SCAN's own gap and band edges above. Our DFT code holds the 4f electrons of Nd in the core too, with an f projector that was set by agreement with VASP.", "At a charge of +2, it has 8 O at 2.31 Å, where Nd had 8 O at 2.46 Å. At a charge of +1, with one unpaired electron, it has 8 O at 2.38 to 2.40 Å, where Nd had 8 O at 2.46 Å. At a charge of 0, it has 8 O at 2.47 Å, where Nd had 8 O at 2.46 Å.", "The following capture's numbers are only for information, and aren't settled, since its level isn't. At a charge of +1 the defect can capture an electron from the conduction-band bottom, which frees 1.51 eV. The energy that the atoms then give to phonons is too sensitive to the small forces that were left on the initial structure, so it isn't given, and nor is what follows from it. Any error in HSE06's gap passes into these energies.", "No run was made at a negative charge, since the search stops where PBEsol shows no level of the defect's own for more electrons, so such a state isn't ruled out.", "This method gives each carrier all of its band edge's move from r²SCAN to HSE06, or none of it, though a carrier may really take a part. Carriers that several atoms near the defect share are given none, which may leave the calculated state too low at a charge of +2 and +1. So the energy at a charge of +2 turns on that, and isn't settled. That leaves the list of stable charges and the levels (+2/+1) and (+1/0) unsettled.", "These numbers aren't settled, and are only for information. The charges that came out stable are +2, +1 and 0. With the Fermi level at the valence-band top, the formation energy came out at −1.23 eV at a charge of +2. Counted from the valence-band top, the runs put the level (+2/+1) at 0.63 eV and the level (+1/0) at 0.63 eV.", "Br₂ and O₂ are taken as no richer than at 1000 K and 1 bar, and all else is at 0 K. With the Fermi level less than 0.60 eV above the valence-band top its energy is below zero, so it would form until it had pushed the Fermi level back.", "The remaining notes are on the crystal's structure and ground state.", "The ground state's band edges weren't searched for again with spin–orbit coupling, so its gap with that may be too wide."]}, "run_times": {"this_property": ["Our DFT code, r²SCAN single point, 2 runs (8 atoms): 5 s (64 k-points) and 6 s (256 k-points) on 4 vCPUs (Intel Xeon).", "Our DFT code, HSE06 single point with band energies (8 atoms, 64 k-points, bands at 1 k-point): 20 s on 16 vCPUs (Intel Xeon).", "Our DFT code, r²SCAN single point with band energies (8 atoms, 128 k-points, bands at 4 k-points): 5 s on 4 vCPUs (AMD EPYC).", "Our DFT code, r²SCAN DFPT Γ-point phonons, permittivity and Born charges with their ground state (8 atoms, 100 k-points, 400-point k-mesh for the field's response in a reduced basis, 1,176-point k-mesh for the sum of the electric susceptibility): 61 s on 16 vCPUs (AMD EPYC).", "pydefect, finite-size charge corrections, 8 runs: 2 to 4 s each on 4 vCPUs (Intel Xeon), summing to 20 s.", "Our DFT code, r²SCAN single point, 4 runs (64 atoms, 1 k-point): from 10 s to 33 s (spin-polarised, charged cell) on 16 vCPUs (Intel Xeon), summing to 80 s.", "Its runs, timed or not, include those on the perfect crystal, and any on an element, but not those behind its hull of competing phases."]}}